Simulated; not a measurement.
{"material": "ScAg on α-Ga₂O₃(0001)", "family": "contacts to zinc oxide and gallium oxide", "design": {"semiconductor": "alpha-Ga2O3", "face": "(0001)", "contact": "ScAg"}, "name": "ScAg on α-Ga₂O₃(0001)", "semiconductor": "alpha-Ga2O3", "semiconductor_face": "(0001)", "contact": "ScAg", "contact_structure": "relaxed from COD 1509537", "contact_space_group": "Pm-3m", "spin": "none, so any magnetic order is left out", "terminating_element": null, "segregated_element": null, "method": "Periodic cells of alternating semiconductor and contact, each with two interfaces and its own orientation of the contact, which takes the strain. The learned potential PET-MAD chose each cell's endings and arrangement. Our DFT code then relaxed all but the semiconductor's middle in r²SCAN (PAW, 480 eV). A barrier joins r²SCAN's Fermi level to the bulk's HSE06 band edges through the electrostatic potential in that middle, with spin–orbit coupling in the valence edge. It and the interface energy are means of the cell's two interfaces. The interface energy is against the bulk semiconductor and the strained contact, whose strain energy is the learned potential's, at the chemical potentials given, which are in the middle of any range that is left free, and against the pure element for any added atoms. That with no reservoir has each cell at the potentials that favour it least, of those that the two crystals allow. A relaxation has settled once its forces are under 0.12 eV/Å and the next step promises under 0.03 eV, or once they are under 0.35 eV/Å and two steps have gained under 0.03 eV.", "check_against_measurements": {"summary": "This method failed its comparison with measurements on such contacts. Against published electron barriers of 28 contacts on ZnO and β-Ga₂O₃, it was 0.57 eV off (root mean square), and 0.28 eV too low on average. The difference between two contacts was 0.75 eV off, which is worse than the 0.25 eV of predicting none, as it makes barriers vary with the metal far more than measured ones do. Compounds and interface energies are unchecked. That comparison came before the search was made to favour stoichiometric faces, and a rerun of most of its cases was still worse than predicting none. The calculated gaps of ZnO and β-Ga₂O₃ are only 2.50 and 4.19 eV, against a measured 3.35 (as quoted in Allen's thesis, University of Canterbury, 2008) and 4.88 (as quoted by Mock et al., Physical Review B 96, 245205, 2017), so hole barriers are probably too low. So these values are this method's, and aren't known to be a real contact's.", "properties": {}}, "notes": ["every interface is clean and at 0 K; the search lets the outer 3 to 4 Å of each crystal mix, which for a reactive metal can take up most or all of the contact, as that may be only 11 Å thick", "the search is short and can miss the lowest arrangement, and the barriers have no image lowering or band bending", "the k-mesh is shifted to leave out the zone's centre, so states at a band's very edge aren't sampled; a negative barrier means that the Fermi level lies in the band, and its size is rough", "VASP supplied the band edges' small steps from the k-mesh to the true extrema, and the spin–orbit shift", "in choosing the cells, any more or less O than a stoichiometric face has was priced at whichever end of the semiconductor's range of chemical potentials favours it least"], "caution": "Some of these results are doubtful; see the notes after them.", "electron_barrier_eV": -0.23, "hole_barrier_eV": 4.86, "hse06_band_gap_eV": 4.62, "interface_energy_J_per_m2": -5.73, "interface_energy_with_no_reservoir_J_per_m2": -2.65, "values_are": "means over the cells", "cells_without_a_result": 0, "barrier_standard_error_eV": 0.19, "barrier_standard_error_is": "from the 0.27 eV by which such a contact's cells usually scatter", "chemical_potentials_against_the_elements_eV": {"Ga": -2.59, "O": -1.72, "Sc": -0.29, "Ag": -0.29}, "cells": [{"contact_face": "(111)", "contact_strains_percent": [3.2, 3.2], "area_angstrom2": 43.0, "formula": "Ag11Ga39O67Sc15", "electron_barrier_eV": -0.17, "hole_barrier_eV": 4.8, "interface_energy_J_per_m2": -5.63, "rough_electron_barriers_at_the_semiconductors_upper_and_lower_faces_from_the_field_in_its_middle_eV": [-0.29, -0.05], "k_mesh": [6, 4, 1], "largest_force_eV_per_angstrom": 0.066, "relaxation_settled": true, "thickest_mixed_layer_angstrom": 2.6, "contact_atoms": 26, "contact_atoms_over_3.6_angstrom_from_the_semiconductors": 11, "structure_from_the_learned_potential": {"lattice_angstrom": [[4.984, 0.0, 0.0], [0.0, 8.633, 0.0], [0.898, -1.04, 36.711]], "species": ["Ag", "Ag", "Ag", "Ag", "Sc", "O", "O", "Sc", "O", "Sc", "Sc", "O", "O", "Ga", "O", "Sc", "O", "Ga", "Ga", "Ga", "O", "O", "O", "O", "O", "O", "Ga", "Ga", "Ga", "Ga", "O", "O", "O", "O", "O", "O", "Ga", "Ga", "Ga", "Ga", "O", "O", "O", "O", "O", "O", "Ga", "Ga", "Ga", "Ga", "O", "O", "O", "O", "O", "O", "Ga", "Ga", "Ga", "Ga", "O", "O", "O", "O", "O", "O", "Ga", "Ga", "Ga", "Ga", "O", "O", "O", "O", "O", "O", "Ga", "Ga", "Ga", "Ga", "O", "O", "O", "O", "O", "O", "Ga", "Ga", "Ga", "Ga", "O", "O", "O", "O", "O", "O", "Ga", "Ga", "Ga", "Ga", "O", "O", "O", "O", "O", "O", "Ga", "Ga", "Ga", "Sc", "Sc", "O", "O", "O", "O", "O", "O", "Sc", "Sc", "Ag", "Ag", "Ag", "Sc", "Sc", "Ag", "Ag", "Sc", "Sc", "Ag", "Ag", "Sc", "Sc"], "cartesian_positions_angstrom": [[1.705, 7.806, -16.539], [3.986, 3.592, -16.514], [4.343, 0.718, -15.79], [1.866, 1.697, -14.862], [1.714, 4.67, -14.668], [2.419, 6.404, -14.107], [4.892, 4.507, -14.012], [4.222, 2.706, -13.358], [4.897, 7.537, -13.3], [1.792, 8.069, -13.157], [3.918, 5.88, -12.841], [2.666, 3.972, -12.739], [2.98, 1.197, -12.437], [4.5, 0.063, -11.599], [2.833, 7.289, -11.472], [1.992, 2.619, -11.393], [5.003, 2.892, -11.401], [0.131, 5.745, -10.382], [2.549, 7.325, -9.624], [4.92, 2.835, -9.48], [1.799, 2.958, -9.305], [1.596, 5.803, -9.068], [4.217, 4.474, -9.009], [4.025, 1.351, -9.007], [1.694, 0.167, -8.996], [4.276, 7.068, -8.959], [2.482, 4.348, -8.127], [0.048, 0.002, -8.091], [2.541, 1.392, -7.686], [4.955, 5.785, -7.492], [3.25, 2.994, -6.851], [0.963, 4.312, -6.825], [0.802, 1.37, -6.821], [3.223, 5.636, -6.751], [3.494, 8.619, -6.748], [0.779, 7.32, -6.732], [-0.002, 2.866, -5.913], [2.498, 7.212, -5.868], [4.977, 0.001, -5.284], [2.494, 4.314, -5.292], [1.734, 8.518, -4.513], [4.224, 1.577, -4.53], [1.52, 2.875, -4.53], [4.24, 4.188, -4.543], [1.724, 5.879, -4.517], [4.005, 7.187, -4.505], [2.492, 1.439, -3.657], [0.0, 5.755, -3.657], [0.0, 2.878, -3.064], [2.492, 7.194, -3.064], [0.757, 4.445, -2.24], [3.249, 2.75, -2.24], [0.979, 1.439, -2.24], [3.249, 0.128, -2.24], [0.757, 7.066, -2.24], [3.471, 5.755, -2.24], [2.492, 4.316, -1.417], [0.0, 0.0, -1.417], [2.492, 1.439, -0.823], [0.0, 5.755, -0.823], [4.228, 1.311, 0.0], [1.736, 3.006, 0.0], [4.005, 4.316, 0.0], [1.736, 5.627, 0.0], [4.228, 7.322, 0.0], [1.513, 8.633, 0.0], [0.0, 2.878, 0.823], [2.492, 7.194, 0.823], [2.492, 4.316, 1.417], [4.984, 8.633, 1.417], [3.249, 5.884, 2.24], [0.757, 4.188, 2.24], [3.471, 2.878, 2.24], [0.757, 1.567, 2.24], [3.249, 8.505, 2.24], [0.979, 7.194, 2.24], [0.0, 5.755, 3.064], [2.492, 1.439, 3.064], [0.0, 2.878, 3.657], [2.492, 7.194, 3.657], [1.719, 2.759, 4.534], [4.25, 4.445, 4.538], [1.512, 5.761, 4.546], [4.219, 7.054, 4.537], [1.733, 0.121, 4.527], [4.009, 1.458, 4.528], [2.508, 4.325, 5.244], [4.977, 8.628, 5.296], [-0.007, 5.755, 5.926], [2.487, 1.444, 5.878], [3.502, 0.034, 6.732], [3.212, 3.037, 6.748], [3.203, 5.644, 6.799], [0.801, 1.301, 6.791], [0.766, 7.288, 6.811], [0.88, 4.31, 6.886], [2.528, 7.275, 7.542], [4.92, 2.805, 7.52], [2.456, 4.327, 8.058], [0.017, 8.622, 8.16], [4.208, 1.566, 8.92], [3.979, 7.203, 8.987], [1.728, 8.438, 9.02], [1.667, 2.965, 9.203], [4.055, 4.301, 9.252], [1.708, 5.711, 9.33], [4.897, 5.885, 9.93], [2.531, 1.34, 10.04], [2.42, 7.22, 10.489], [4.984, 2.746, 10.489], [2.479, 4.273, 10.897], [3.309, 0.012, 11.203], [1.002, 1.257, 11.239], [3.278, 2.607, 11.423], [0.788, 6.978, 11.465], [3.497, 5.883, 11.47], [0.68, 4.264, 11.687], [4.935, 8.695, 12.257], [4.984, 5.625, 12.945], [2.493, 1.093, 13.928], [2.484, 6.809, 14.54], [4.969, 2.562, 14.569], [4.98, 8.34, 15.418], [2.486, 3.903, 15.5], [2.48, 1.027, 16.619], [4.975, 5.391, 15.897], [2.484, 6.69, 17.335], [4.974, 2.671, 17.405], [4.911, 8.323, 18.159], [2.494, 3.967, 18.908], [5.023, 5.462, 19.23], [2.439, 1.042, 19.288]]}, "structure_relaxed_in_r2scan": {"lattice_angstrom": [[4.984, 0.0, 0.0], [0.0, 8.633, 0.0], [0.85, -1.189, 36.667]], "species": ["Ag", "Ag", "Ag", "Ag", "Sc", "O", "O", "Sc", "O", "Sc", "Sc", "O", "O", "Ga", "O", "Sc", "O", "Ga", "Ga", "Ga", "O", "O", "O", "O", "O", "O", "Ga", "Ga", "Ga", "Ga", "O", "O", "O", "O", "O", "O", "Ga", "Ga", "Ga", "Ga", "O", "O", "O", "O", "O", "O", "Ga", "Ga", "Ga", "Ga", "O", "O", "O", "O", "O", "O", "Ga", "Ga", "Ga", "Ga", "O", "O", "O", "O", "O", "O", "Ga", "Ga", "Ga", "Ga", "O", "O", "O", "O", "O", "O", "Ga", "Ga", "Ga", "Ga", "O", "O", "O", "O", "O", "O", "Ga", "Ga", "Ga", "Ga", "O", "O", "O", "O", "O", "O", "Ga", "Ga", "Ga", "Ga", "O", "O", "O", "O", "O", "O", "Ga", "Ga", "Ga", "Sc", "Sc", "O", "O", "O", "O", "O", "O", "Sc", "Sc", "Ag", "Ag", "Ag", "Sc", "Sc", "Ag", "Ag", "Sc", "Sc", "Ag", "Ag", "Sc", "Sc"], "cartesian_positions_angstrom": [[1.666, 7.946, -16.531], [4.058, 3.673, -16.522], [4.211, 0.787, -15.836], [1.76, 1.693, -14.759], [1.727, 4.636, -14.674], [2.456, 6.394, -14.112], [4.901, 4.529, -14.002], [4.241, 2.698, -13.414], [4.937, 7.515, -13.181], [1.848, 8.056, -13.18], [3.898, 5.838, -12.843], [2.676, 3.995, -12.707], [3.092, 1.136, -12.421], [4.558, 0.058, -11.642], [2.853, 7.26, -11.441], [1.961, 2.561, -11.544], [4.963, 2.967, -11.393], [0.124, 5.737, -10.364], [2.553, 7.309, -9.634], [4.912, 2.83, -9.55], [1.785, 2.896, -9.254], [1.589, 5.792, -9.025], [4.22, 4.458, -8.958], [4.05, 1.377, -8.918], [1.716, 0.119, -8.911], [4.266, 7.061, -8.906], [2.472, 4.318, -8.144], [0.044, -0.005, -8.083], [2.531, 1.407, -7.704], [4.952, 5.77, -7.503], [3.232, 2.998, -6.79], [0.964, 4.31, -6.778], [0.812, 1.345, -6.751], [3.224, 5.626, -6.716], [3.49, 8.632, -6.703], [0.763, 7.302, -6.686], [-0.008, 2.86, -5.918], [2.499, 7.211, -5.88], [4.98, 0.003, -5.295], [2.49, 4.31, -5.31], [1.73, 8.507, -4.476], [4.229, 1.575, -4.492], [1.515, 2.881, -4.491], [4.234, 4.185, -4.509], [1.733, 5.874, -4.483], [4.002, 7.194, -4.472], [2.492, 1.439, -3.657], [0.0, 5.755, -3.657], [0.0, 2.878, -3.064], [2.492, 7.194, -3.064], [0.757, 4.445, -2.24], [3.249, 2.75, -2.24], [0.979, 1.439, -2.24], [3.249, 0.128, -2.24], [0.757, 7.066, -2.24], [3.471, 5.755, -2.24], [2.492, 4.316, -1.417], [0.0, 0.0, -1.417], [2.492, 1.439, -0.823], [0.0, 5.755, -0.823], [4.228, 1.311, 0.0], [1.736, 3.006, 0.0], [4.005, 4.316, 0.0], [1.736, 5.627, 0.0], [4.228, 7.322, 0.0], [1.513, 8.633, 0.0], [0.0, 2.878, 0.823], [2.492, 7.194, 0.823], [2.492, 4.316, 1.417], [4.984, 8.633, 1.417], [3.249, 5.884, 2.24], [0.757, 4.188, 2.24], [3.471, 2.878, 2.24], [0.757, 1.567, 2.24], [3.249, 8.505, 2.24], [0.979, 7.194, 2.24], [0.0, 5.755, 3.064], [2.492, 1.439, 3.064], [0.0, 2.878, 3.657], [2.492, 7.194, 3.657], [1.733, 2.758, 4.49], [4.238, 4.454, 4.488], [1.509, 5.755, 4.493], [4.23, 7.064, 4.495], [1.734, 0.132, 4.487], [4.006, 1.45, 4.49], [2.501, 4.325, 5.258], [4.988, 8.639, 5.317], [-0.009, 5.768, 5.923], [2.497, 1.452, 5.904], [3.492, 0.018, 6.698], [3.249, 3.046, 6.714], [3.203, 5.654, 6.734], [0.784, 1.325, 6.748], [0.777, 7.307, 6.754], [0.917, 4.315, 6.793], [2.523, 7.263, 7.571], [4.96, 2.845, 7.589], [2.472, 4.339, 8.033], [0.003, 8.633, 8.175], [4.187, 1.576, 8.888], [3.996, 7.186, 8.931], [1.73, 8.465, 8.972], [1.59, 2.972, 9.095], [4.062, 4.296, 9.161], [1.716, 5.749, 9.219], [4.916, 5.878, 9.967], [2.502, 1.37, 10.019], [2.426, 7.268, 10.488], [4.956, 2.755, 10.506], [2.451, 4.361, 10.863], [3.337, 0.066, 11.126], [0.978, 1.261, 11.189], [3.203, 2.667, 11.32], [0.795, 7.005, 11.385], [3.499, 5.939, 11.391], [0.604, 4.388, 11.519], [4.935, 8.678, 12.255], [4.956, 5.621, 13.04], [2.476, 0.929, 13.988], [2.473, 6.673, 14.506], [4.961, 2.448, 14.555], [4.96, 8.243, 15.399], [2.478, 3.778, 15.412], [2.468, 0.998, 16.668], [4.969, 5.282, 15.933], [2.454, 6.542, 17.312], [4.976, 2.633, 17.39], [4.926, 8.193, 18.091], [2.465, 3.886, 18.918], [4.964, 5.406, 19.239], [2.482, 0.955, 19.324]]}}, {"contact_face": "(111)", "contact_strains_percent": [3.2, 3.2], "area_angstrom2": 43.0, "formula": "Ag11Ga39O68Sc14", "electron_barrier_eV": -0.29, "hole_barrier_eV": 4.91, "interface_energy_J_per_m2": -5.82, "rough_electron_barriers_at_the_semiconductors_upper_and_lower_faces_from_the_field_in_its_middle_eV": [-0.09, -0.49], "k_mesh": [6, 4, 1], "largest_force_eV_per_angstrom": 0.106, "relaxation_settled": true, "thickest_mixed_layer_angstrom": 3.4, "contact_atoms": 25, "contact_atoms_over_3.6_angstrom_from_the_semiconductors": 10, "structure_from_the_learned_potential": {"lattice_angstrom": [[4.984, 0.0, 0.0], [0.0, 8.633, 0.0], [1.618, 3.767, 35.998]], "species": ["Ag", "Ag", "Ag", "O", "Ag", "Sc", "Sc", "O", "O", "O", "O", "O", "O", "Sc", "Sc", "Ga", "Ga", "Ga", "O", "O", "O", "O", "O", "O", "Ga", "Ga", "Ga", "Ga", "O", "O", "O", "O", "O", "O", "Ga", "Ga", "Ga", "Ga", "O", "O", "O", "O", "O", "O", "Ga", "Ga", "Ga", "Ga", "O", "O", "O", "O", "O", "O", "Ga", "Ga", "Ga", "Ga", "O", "O", "O", "O", "O", "O", "Ga", "Ga", "Ga", "Ga", "O", "O", "O", "O", "O", "O", "Ga", "Ga", "Ga", "Ga", "O", "O", "O", "O", "O", "O", "Ga", "Ga", "Ga", "Ga", "O", "O", "O", "O", "O", "O", "Ga", "Ga", "Ga", "Ga", "O", "O", "O", "O", "O", "O", "Ga", "Ga", "Ga", "Ga", "O", "O", "O", "O", "O", "O", "Sc", "Sc", "Sc", "O", "Sc", "Ag", "Ag", "Ag", "Sc", "Sc", "Ag", "Ag", "Sc", "Sc", "Ag", "Ag", "Sc", "Sc"], "cartesian_positions_angstrom": [[0.987, 8.042, -15.148], [3.442, 2.617, -15.462], [3.599, 6.301, -15.188], [1.038, 4.413, -14.049], [3.396, 0.124, -13.792], [1.723, 5.952, -12.886], [0.149, 2.985, -12.751], [1.034, 1.58, -11.722], [3.466, 2.76, -11.672], [0.851, 4.478, -11.554], [3.242, 5.807, -11.442], [0.868, 7.073, -11.406], [3.149, 8.502, -11.384], [0.016, 0.174, -10.802], [2.583, 4.109, -10.551], [2.549, 1.451, -10.534], [4.927, 5.706, -10.402], [2.478, 7.188, -10.055], [1.554, 0.077, -9.246], [4.222, 7.145, -9.173], [1.558, 5.683, -9.141], [3.994, 1.198, -9.162], [1.956, 2.781, -9.113], [4.083, 4.568, -9.072], [4.965, 8.63, -8.031], [2.494, 4.32, -7.94], [2.543, 1.474, -7.71], [4.943, 5.727, -7.636], [0.744, 7.282, -6.818], [0.806, 1.315, -6.824], [0.946, 4.32, -6.785], [3.432, 0.01, -6.782], [3.27, 2.986, -6.744], [3.25, 5.655, -6.73], [0.024, 2.852, -5.926], [2.468, 7.212, -5.908], [4.968, -0.004, -5.262], [2.512, 4.318, -5.205], [1.731, 8.509, -4.531], [4.227, 1.57, -4.524], [1.514, 2.866, -4.523], [4.254, 4.185, -4.506], [1.722, 5.892, -4.516], [4.0, 7.188, -4.517], [2.492, 1.439, -3.657], [0.0, 5.755, -3.657], [0.0, 2.878, -3.064], [2.492, 7.194, -3.064], [0.757, 4.445, -2.24], [3.249, 2.75, -2.24], [0.979, 1.439, -2.24], [3.249, 0.128, -2.24], [0.757, 7.066, -2.24], [3.471, 5.755, -2.24], [2.492, 4.316, -1.417], [0.0, 0.0, -1.417], [2.492, 1.439, -0.823], [0.0, 5.755, -0.823], [4.228, 1.311, 0.0], [1.736, 3.006, 0.0], [4.005, 4.316, 0.0], [1.736, 5.627, 0.0], [4.228, 7.322, 0.0], [1.513, 8.633, 0.0], [0.0, 2.878, 0.823], [2.492, 7.194, 0.823], [2.492, 4.316, 1.417], [4.984, 8.633, 1.417], [3.249, 5.884, 2.24], [0.757, 4.188, 2.24], [3.471, 2.878, 2.24], [0.757, 1.567, 2.24], [3.249, 8.505, 2.24], [0.979, 7.194, 2.24], [0.0, 5.755, 3.064], [2.492, 1.439, 3.064], [0.0, 2.878, 3.657], [2.492, 7.194, 3.657], [1.735, 2.755, 4.542], [4.235, 4.434, 4.533], [1.527, 5.758, 4.531], [4.214, 7.051, 4.508], [1.744, 0.135, 4.518], [4.016, 1.453, 4.531], [2.5, 4.32, 5.319], [4.983, 8.618, 5.257], [0.011, 5.736, 5.885], [2.497, 1.466, 5.894], [0.74, 7.322, 6.709], [3.471, 0.016, 6.74], [3.286, 5.613, 6.8], [0.98, 4.332, 6.811], [3.262, 3.024, 6.83], [0.788, 1.34, 6.822], [2.473, 7.182, 7.451], [0.025, 2.904, 7.612], [4.96, 0.033, 8.078], [2.537, 4.314, 8.19], [1.738, 8.41, 8.89], [4.088, 7.252, 8.996], [1.785, 5.845, 9.021], [4.168, 1.615, 9.018], [1.532, 2.94, 9.113], [4.26, 4.211, 9.255], [2.391, 1.351, 9.622], [0.053, 5.847, 9.846], [2.582, 7.264, 10.281], [4.941, 2.809, 10.544], [0.92, 1.194, 10.978], [3.209, 0.249, 11.246], [3.747, 6.139, 11.312], [1.154, 6.677, 11.361], [3.546, 3.09, 11.933], [1.036, 3.624, 12.043], [4.836, 8.069, 12.17], [2.388, 5.077, 12.326], [2.19, 1.628, 12.493], [0.261, 1.146, 13.427], [4.802, 3.22, 13.626], [2.611, 7.5, 14.456], [0.089, 6.064, 14.729], [2.566, 2.165, 15.328], [0.074, 0.447, 15.31], [2.581, 4.973, 15.895], [2.587, 8.115, 17.148], [0.097, 3.439, 16.567], [2.596, 2.286, 18.058], [0.106, 6.572, 17.648], [0.101, 0.758, 18.178], [2.608, 5.406, 18.868], [0.111, 3.841, 19.433], [2.612, 8.18, 20.026]]}, "structure_relaxed_in_r2scan": {"lattice_angstrom": [[4.984, 0.0, 0.0], [0.0, 8.633, 0.0], [1.528, 3.827, 35.894]], "species": ["Ag", "Ag", "Ag", "O", "Ag", "Sc", "Sc", "O", "O", "O", "O", "O", "O", "Sc", "Sc", "Ga", "Ga", "Ga", "O", "O", "O", "O", "O", "O", "Ga", "Ga", "Ga", "Ga", "O", "O", "O", "O", "O", "O", "Ga", "Ga", "Ga", "Ga", "O", "O", "O", "O", "O", "O", "Ga", "Ga", "Ga", "Ga", "O", "O", "O", "O", "O", "O", "Ga", "Ga", "Ga", "Ga", "O", "O", "O", "O", "O", "O", "Ga", "Ga", "Ga", "Ga", "O", "O", "O", "O", "O", "O", "Ga", "Ga", "Ga", "Ga", "O", "O", "O", "O", "O", "O", "Ga", "Ga", "Ga", "Ga", "O", "O", "O", "O", "O", "O", "Ga", "Ga", "Ga", "Ga", "O", "O", "O", "O", "O", "O", "Ga", "Ga", "Ga", "Ga", "O", "O", "O", "O", "O", "O", "Sc", "Sc", "Sc", "O", "Sc", "Ag", "Ag", "Ag", "Sc", "Sc", "Ag", "Ag", "Sc", "Sc", "Ag", "Ag", "Sc", "Sc"], "cartesian_positions_angstrom": [[1.108, 7.952, -15.122], [3.523, 2.563, -15.409], [3.77, 6.248, -15.046], [1.2, 4.317, -14.002], [3.497, 0.136, -13.772], [1.66, 5.984, -12.972], [0.141, 2.979, -12.787], [1.033, 1.668, -11.625], [3.469, 2.806, -11.62], [0.775, 4.527, -11.566], [3.199, 5.848, -11.379], [0.867, 7.091, -11.343], [3.143, 8.533, -11.321], [0.03, 0.197, -10.82], [2.487, 4.142, -10.594], [2.578, 1.5, -10.529], [4.877, 5.723, -10.413], [2.45, 7.202, -10.061], [1.539, 0.092, -9.193], [4.195, 7.144, -9.123], [1.524, 5.686, -9.094], [3.982, 1.223, -9.113], [1.946, 2.807, -9.088], [4.068, 4.575, -9.054], [4.947, 8.624, -8.039], [2.495, 4.32, -7.959], [2.526, 1.467, -7.73], [4.943, 5.726, -7.666], [0.727, 7.283, -6.784], [0.795, 1.307, -6.796], [0.949, 4.326, -6.758], [3.428, 0.014, -6.75], [3.255, 2.984, -6.72], [3.252, 5.644, -6.704], [0.018, 2.854, -5.944], [2.463, 7.207, -5.92], [4.967, -0.004, -5.28], [2.508, 4.316, -5.233], [1.725, 8.502, -4.503], [4.231, 1.568, -4.499], [1.51, 2.871, -4.499], [4.242, 4.183, -4.481], [1.728, 5.888, -4.491], [3.997, 7.194, -4.489], [2.492, 1.439, -3.657], [0.0, 5.755, -3.657], [0.0, 2.878, -3.064], [2.492, 7.194, -3.064], [0.757, 4.445, -2.24], [3.249, 2.75, -2.24], [0.979, 1.439, -2.24], [3.249, 0.128, -2.24], [0.757, 7.066, -2.24], [3.471, 5.755, -2.24], [2.492, 4.316, -1.417], [0.0, 0.0, -1.417], [2.492, 1.439, -0.823], [0.0, 5.755, -0.823], [4.228, 1.311, 0.0], [1.736, 3.006, 0.0], [4.005, 4.316, 0.0], [1.736, 5.627, 0.0], [4.228, 7.322, 0.0], [1.513, 8.633, 0.0], [0.0, 2.878, 0.823], [2.492, 7.194, 0.823], [2.492, 4.316, 1.417], [4.984, 8.633, 1.417], [3.249, 5.884, 2.24], [0.757, 4.188, 2.24], [3.471, 2.878, 2.24], [0.757, 1.567, 2.24], [3.249, 8.505, 2.24], [0.979, 7.194, 2.24], [0.0, 5.755, 3.064], [2.492, 1.439, 3.064], [0.0, 2.878, 3.657], [2.492, 7.194, 3.657], [1.743, 2.751, 4.507], [4.232, 4.442, 4.494], [1.526, 5.748, 4.492], [4.225, 7.059, 4.477], [1.741, 0.137, 4.485], [4.013, 1.446, 4.497], [2.501, 4.316, 5.336], [4.99, 8.625, 5.285], [0.018, 5.737, 5.895], [2.504, 1.464, 5.912], [0.758, 7.322, 6.683], [3.479, 0.005, 6.712], [3.283, 5.613, 6.757], [0.988, 4.322, 6.761], [3.284, 3.028, 6.785], [0.773, 1.332, 6.771], [2.483, 7.175, 7.485], [0.043, 2.905, 7.634], [4.966, 0.033, 8.106], [2.557, 4.313, 8.204], [1.745, 8.432, 8.87], [4.071, 7.226, 8.949], [1.773, 5.851, 8.976], [4.178, 1.607, 8.989], [1.557, 2.917, 9.028], [4.283, 4.205, 9.196], [2.411, 1.357, 9.675], [0.04, 5.84, 9.88], [2.572, 7.255, 10.29], [4.93, 2.808, 10.57], [0.973, 1.252, 10.972], [3.24, 0.211, 11.195], [3.695, 6.092, 11.286], [1.101, 6.709, 11.301], [3.491, 2.997, 11.854], [0.924, 3.77, 11.943], [4.792, 8.01, 12.258], [2.342, 5.067, 12.4], [2.206, 1.534, 12.557], [0.196, 1.165, 13.407], [4.786, 3.242, 13.594], [2.556, 7.574, 14.403], [0.034, 6.079, 14.694], [2.519, 2.261, 15.258], [0.051, 0.505, 15.326], [2.532, 4.977, 15.823], [2.584, 8.117, 17.097], [0.051, 3.414, 16.533], [2.6, 2.247, 17.965], [0.085, 6.57, 17.605], [0.092, 0.716, 18.24], [2.644, 5.362, 18.84], [0.144, 3.836, 19.384], [2.63, 8.119, 19.954]]}}], "notes_on_the_results": {"notes": ["in cells 1 and 2 one or more of the contact's atoms have at least four O neighbours, as in their oxide, which the mixed layer's thickness can miss; the barrier is that of this reacted interface", "in cells 1 and 2 the two interfaces together hold much more O than the semiconductor's formula gives, as the search could add and remove atoms; a real contact with less O to draw on could have another barrier", "at electron barriers under 0.27 eV the Fermi level is inside r²SCAN's own conduction band, whose electrons may hold the barrier up", "in all of its cells the two crystals have mixed, so the interface isn't abrupt: the barrier there is that of the mixed layer found, and not of the contact's own crystal and face, and the interface energy includes the heat of that reaction, as far as this thin cell and short search let it go", "the search could add or remove atoms at the chemical potentials given, as if from a reservoir, and the interface energy includes what that gained; had the two crystals been their only source, with pure elements left over, the same cells would give −2.65 J/m², or less if those elements reacted in turn"]}, "run_times": ["structure search with the learned potential PET-MAD, 2 runs (132 atoms): 637 to 652 s each on 16 vCPUs (AMD EPYC).", "r²SCAN relaxation in our DFT code, 2 runs (132 atoms): 170 to 264 s each on 16 vCPUs (AMD EPYC, Intel Xeon).", "r²SCAN single point in our DFT code (132 atoms): 332 s on 16 vCPUs (AMD EPYC).", "r²SCAN single point in our DFT code (132 atoms): 150 s on 16 vCPUs (AMD EPYC)."]}